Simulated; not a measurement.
{"formula": "Rb2CuBr2Cl2", "space_group": "Cmce", "property": "surface energy and band edges", "of": {"face": "(0 0 1)", "termination": "Cl, with Rb2CuBr2 at 1.60 Å beneath it as cut"}, "method": {"name": "r²SCAN+rVV10 on a slab, with HSE06 for the band edges that are marked so", "program": "dft", "known_error": "Magnets with a gap are untested, and on ten faces of other crystals ionisation energies were on average 0.8 eV too low in r²SCAN and 0.4 eV off in HSE06, and up to 1.7 and 1.1 too low."}, "notes": ["The slab was started in the crystal's magnetic order, and no other was tried at the face.", "The moments are sizes, for each element's outermost atoms, however deep those lie. Each is within a sphere whose radius is about 0.4 of its atom's shortest bond, so a change in that bond at the face changes the value by that alone.", "The cut breaks 6.9 Rb–Br (3.58 Å), 6.9 Rb–Cl (3.34 Å) and 3.5 Cu–Cl (2.77 Å) bonds per nm², for the two new faces together.", "The slab's atoms weren't shaken in DFT, so any distortion that orders the orbitals at the face may have been missed. In our tests with a U on six faces whose ions have a choice of orbitals, shaking lowered two surface energies, by 12 and 23%.", "The slab is bare and stoichiometric. A learned potential (PET-OMat) chose its cut and starting positions, from which r²SCAN+rVV10 relaxed it, with its middle held. A reconstruction may have been missed.", "The remaining notes are on the crystal's structure and ground state.", "Without a U, the gap in r²SCAN+rVV10 of a compound with moments on an open d shell can be several times too narrow.", "r²SCAN+rVV10 can choose the wrong magnetic order, or give one to a crystal that really has none."], "caution": "The crystal's structure or ground state is in some doubt; see the notes after the results.", "structure": {"cell": {"a": 16.258, "b": 7.117, "c": 7.117}, "sites": [["Rb", "8d", 0.3657, 0, 0], ["Cu", "4a", 0, 0, 0], ["Br", "8d", 0.1555, 0, 0], ["Cl", "8f", 0, 0.2244, 0.2244]], "relaxed_in": "r²SCAN+rVV10", "starting_structure": "a measured one from the Crystallography Open Database", "slab": {"atoms": 84, "thickness_A": 21.4, "surface_cell": {"a": 7.12, "b": 16.26, "gamma": 90.0}}}, "values": {"surface_energy_J_per_m2": 0.24, "ionisation_energy_eV": 6.34, "electron_affinity_eV": 5.59, "ionisation_energy_hse06_eV": 7.35, "electron_affinity_hse06_eV": 4.98, "gap_at_face_eV": 0.75, "tensile_surface_stress_averaged_over_directions_N_per_m": 0.1, "outer_atoms_move_out_from_slab_middle_A": {"Cl": -0.06}, "moment_within_spheres_of_topmost_atoms_μB": {"Cu": 0.55}, "their_moment_within_spheres_in_the_crystal_μB": {"Cu": 0.55}}, "ground_state": {"method": "r²SCAN+rVV10", "program": "dft", "energy_above_hull_meV_per_atom": 0, "magnetic_order": "antiferromagnetic", "kind_of_order_is_decided_in_this_method": false}, "notes_on_the_results": {"notes": ["The remaining notes are on the crystal's structure and ground state.", "The magnetic order is undecided, since the lowest states are too close to rank with confidence.", "The gap depends on the order: in r²SCAN+rVV10 and on the same k-points, another state, with a net moment of 1.0 μB per formula unit, has a gap that is 0.06 eV narrower."]}, "run_times": {"this_property": ["The learned potential PET-OMat, first guess at the structure, which DFT may not use (28 atoms): 9 s on 4 vCPUs (AMD EPYC).", "The learned potential PET-OMat, screening and relaxations of candidate slabs, 4 runs: from 54 s (at most 96 atoms, 1 face) to 4.1 min (at most 200 atoms, 2 faces) on 16 vCPUs, summing to 9.8 min.", "r²SCAN+rVV10 relaxation in a fixed cell, 8 runs (spin-polarised, cell with vacuum): from 55 s (28 atoms, 16 k-points, 4 steps) to 7.5 min (84 atoms, 8 k-points, 4 steps) on 16 vCPUs, summing to 25 min.", "r²SCAN+rVV10 single point, 15 runs (spin-polarised): from 20 s (28 atoms, 9 k-points, cell with vacuum) to 3.9 min (84 atoms, 8 k-points, cell with vacuum) on 16 vCPUs, summing to 17 min.", "r²SCAN+rVV10 single point with band energies, 6 runs (spin-polarised): from 16 s (28 atoms, 8 k-points, bands at 1 k-point) to 8.8 min (84 atoms, 8 k-points, bands at 17 k-points, cell with vacuum) on 16 vCPUs, summing to 22 min.", "HSE06 single point with band energies (28 atoms, 8 k-points, bands at 4 k-points, spin-polarised): 69 s on 32 vCPUs (AMD EPYC).", "HSE06 single point, 4 runs (spin-polarised, cell with vacuum): from 2.9 min (28 atoms, 9 k-points) to 7.0 min (56 atoms, 3 k-points) on 16 vCPUs, summing to 20 min.", "Together these used 26 vCPU-hours.", "These runs were for 4 cuts of its faces together."]}}